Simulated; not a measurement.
{"formula": "Ba3Zn6Si4TeO20", "space_group": "C2/m", "property": "band gap under pressure", "method": {"name": "r²SCAN, from cells of slightly less and more volume with the shape and atoms relaxed, at 0 K", "program": "dft", "known_error": "In our tests of r²SCAN on nine mostly stiff crystals without moments, the gap's dE/d ln V was on average 1.0 eV from the measured one and its dE/dP 7 meV per GPa, though a soft crystal's error per GPa can be many times that."}, "notes": ["The slopes leave out spin–orbit coupling, which can change them.", "The remaining notes are on the crystal's structure and ground state.", "The gap in r²SCAN is typically 20 to 30% too narrow, by our tests."], "values": {"gap_slope_with_pressure_meV_per_GPa": 30.6, "gap_slope_with_log_volume_eV": -3.34, "least_direct_gap_slope_with_log_volume_eV": -3.39, "hydrostatic_bulk_modulus_GPa": 109}, "structure": {"cell": {"a": 15.968, "b": 11.499, "c": 5.139, "beta": 107.24}, "sites": [["Ba", "2a", 0, 0, 0], ["Ba", "4i", 0.2873, 0, 0.2514], ["Zn", "4h", 0, 0.3444, 0.5], ["Zn", "8j", 0.1435, 0.2798, 0.1717], ["Si", "8j", 0.1498, 0.131, 0.6575], ["Te", "2b", 0, 0.5, 0], ["O", "4i", 0.1101, 0, 0.5346], ["O", "4i", 0.4298, 0, 0.633], ["O", "8j", 0.0707, 0.3818, 0.8931], ["O", "8j", 0.09, 0.2258, 0.4488], ["O", "8j", 0.141, 0.1362, 0.9639], ["O", "8j", 0.2493, 0.3657, 0.3406]], "relaxed_in": "r²SCAN", "starting_structure": "a calculated one from the Materials Project"}, "ground_state": {"method": "r²SCAN", "program": "dft", "energy_above_hull_meV_per_atom": 0, "band_gap_eV": 3.47, "band_gap_with_spin_orbit_eV": 3.47, "magnetic_order": "none"}, "notes_on_the_results": {"notes": ["With 2% less and more volume (steps of 0.02 in ln V), and the shape and atoms relaxed, the pressure changes by +2.28 and −2.08 GPa, which is a bulk modulus of 109 GPa. Each 1% of volume changes a by 0.46%, b by 0.27% and c by 0.30%, and the angles too.", "The r²SCAN gap changes by +65 meV when squeezed and by −69 meV when stretched, so dE/d ln V is −3.34 eV and dE/dP is 30.6 meV per GPa.", "The least direct gap changes by +66 meV when squeezed and by −70 meV when stretched, so its dE/d ln V is −3.39 eV and its dE/dP is 31.1 meV per GPa."]}, "run_times": {"this_property": ["r²SCAN relaxation in a fixed cell, 7 runs (34 atoms, 96 k-points): from 23 s (1 step) to 66 s (5 steps) on 16 vCPUs (AMD EPYC), summing to 5.5 min.", "r²SCAN single point with band energies, 3 runs (34 atoms, 24 k-points): from 18 s (bands at 50 k-points) to 22 s (bands at 55 k-points) on 16 vCPUs (AMD EPYC), summing to 60 s.", "Together these used 1.7 vCPU-hours."]}}